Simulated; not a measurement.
{"title": "an adsorbed Cu atom taking Br from the terrace, and leaving as CuBr, on Cu(111) with 1 Br on the cell's terrace", "sort": "a metal adatom's uptake of a ligand, and its desorption", "process": "chemical etching, by neutral molecules or atoms in a vacuum, with no ions, light or solvent", "equation": "*Cu + *Br → CuBr(g)", "notation": "A star marks an atom or group that is bound to the metal, and (g) one molecule in the gas. The adatom is written with every ligand that touches it, whether or not that also touches the terrace.", "surface": "Cu(111), with one Cu adatom as *Cu, and 1 further Br on the terrace in each cell (1.1 per nm²). A learned potential relaxed 240 arrangements, and DFT 3 of the lowest that have just those ligands on the adatom, a further Br near it and a whole terrace. The lowest that kept those ligands and the terrace in DFT is used, and another form may be lower.", "series": [{"series": "A metal's adatom takes a ligand from the terrace and desorbs (the element that it takes: Br; the atoms of that element that it already has: 0; its other ligands, which are O atoms: 0; the atoms of that element on the cell's terrace: 1)", "what_changes": "the metal and its face", "here": "Cu on Cu(111)"}, {"series": "A metal's adatom takes a ligand from the terrace and desorbs (the metal and its face: Cu on Cu(111); the atoms of that element that it already has: 0; its other ligands, which are O atoms: 0; the atoms of that element on the cell's terrace: 1)", "what_changes": "the element that it takes", "here": "Br"}, {"series": "A metal's adatom takes a ligand from the terrace and desorbs (the metal and its face: Cu on Cu(111); the element that it takes: Br; its other ligands, which are O atoms: 0; the atoms of that element on the cell's terrace: 1)", "what_changes": "the atoms of that element that it already has", "here": 0}], "method": {"slab": "The slab was cut from the bulk crystal, with 4 atomic layers. The lowest 2 are held at the bulk's places. For this record DFT relaxed all but the 32 held atoms of the slab's 66 (Cu₆₅Br), in a periodic cell of 10.07 by 10.07 Å at 120° (0.88 nm²) that is 20 Å high.", "dft": "Plane-wave PAW DFT, with a cutoff of 510 eV (around which the plane waves fade out), a 4×4 mesh of k-points shifted from Γ by 0.5 and 0.5 of a step, Gaussian smearing of 0.2 eV and a dipole correction. Each gas is one molecule in a box, at the same cutoff. Structures were converged on r²SCAN+rVV10's own forces, to 0.03 eV/Å unless a doubt says otherwise, by our optimiser, in which a learned potential only chooses the next point. Each energy is then a single point with a search for lower electronic states, magnetic ones included. The values in rev-vdW-DF2 and RPBE are such single points on r²SCAN+rVV10's structures, and not those methods' own minima or saddles. RPBE has no dispersion term, so can put a state that dispersion binds, as it does a large adsorbed molecule, far too high.", "search": "Paths were searched with the potential PET-MAD (PET-MAD-S 1.6, learned from r²SCAN without spin), with D3(BJ) added. From 2 choices of reacting atoms it relaxed 80 poses with the bonds half made, tried to climb from 2 of them to saddles, and drove the bonds from 10 other starts, and found 10 paths, repeats included. The choices were of these sorts: with Br pulled along the terrace; with Br pulled off the terrace. One of the lowest paths was then tried in DFT. Each saddle has a negative curvature in DFT, and was followed down on both sides. A lower path, or another reaction altogether, may exist. Beside those counts, a second search from 22 new starts, with another learned potential, offered DFT one further path. The path that is given came from it. Lastly, a learned potential tried 231 hops, turns and uptakes, in search of a lower route, with any minima that the terrace's symmetry or an exchange of like atoms relates taken as one. That gave none that DFT confirmed as clearly lower.", "zero_point_terms": "They are harmonic, from the vibrations of 8 atoms at and around the reacting bonds, with all the others held.", "warnings": "The optimiser's points go through the program's interface for dynamics, which can warn of a trajectory's energy whenever the search jumps to an unrelated structure. A real change of electronic state at a given structure shows against its single point, and is then listed as a doubt."}, "known_errors": ["This sort of step hasn't been checked against measurements. In a related check of 14 measured bonds of H, O, Cl and I atoms to metals, r²SCAN+rVV10 overbound by a mean 12% (28% in the four with a halogen), where RPBE erred by 5%.", "In 25 such steps whose site and path were searched again, from other seeds and harder, the barrier moved by a mean 0.09 eV (16%). It fell by 0.1 to 0.2 eV in four, and rose by 0.1 to 0.5 eV in six. ", "Energies are electronic ones, extrapolated to no smearing, with no zero-point, thermal or entropy terms and no spin–orbit coupling. They hold for this slab and coverage, and the slab's size wasn't varied for this case.", "The adatom stands for one that a step edge, an ion or earlier etching has supplied, and the cost of making it isn't included. Real metals often etch through a thicker reacted layer, or as dimers and trimers, which weren't calculated."], "reacting_bonds": {"mechanism_searched": "The adatom binds one more Br, which may also stay bound to the terrace. The path ends at the adsorbed CuBr, if that has a minimum, and the desorption is then given only as an energy.", "bonds_to_form": ["Cu65–Br66"], "bonds_free_to_break_or_stay": ["Cu54–Br66", "Cu58–Br66"]}, "outcome": "One saddle was found on the path. The step's largest rise is from the surface before the step to the products apart. At the path's end the new ligand is on 3 terrace atoms.", "values": [{"quantity": "barrier", "definition": "The energy of the saddle less that of the surface before the step.", "eV": {"r²SCAN+rVV10": 0.11, "rev-vdW-DF2": 0.1, "RPBE": 0.09}, "agreement": "The slab's 2 methods with dispersion span 0.01 eV, or 9% of r²SCAN+rVV10's value.", "zero_point_term_to_add_eV": {"r²SCAN+rVV10": -0.01}}, {"quantity": "reverse barrier", "definition": "The energy of the saddle less that of the path's end.", "eV": {"r²SCAN+rVV10": 0.04, "rev-vdW-DF2": 0.04, "RPBE": 0.08}, "agreement": "The slab's 2 methods with dispersion span 0.00 eV.", "zero_point_term_to_add_eV": {"r²SCAN+rVV10": 0.0}}, {"quantity": "largest rise", "definition": "Each method's own largest rise from one state to a later one, between the reactants and the products, among the states that it calculated. In r²SCAN+rVV10 it's from the surface before the step to the products apart.", "eV": {"r²SCAN+rVV10": 2.92, "rev-vdW-DF2": 2.4, "RPBE": 1.5}, "agreement": "The slab's 2 methods with dispersion span 0.52 eV, or 18% of r²SCAN+rVV10's value.", "zero_point_term_to_add_eV": {"r²SCAN+rVV10": -0.02}}, {"quantity": "reaction energy", "definition": "The energy of the products apart less that of the surface before the step. It's negative where the step releases energy. The surface after was relaxed from this path's end, and may not be in its lowest form.", "eV": {"r²SCAN+rVV10": 2.92, "rev-vdW-DF2": 2.4, "RPBE": 1.5}, "agreement": "The slab's 2 methods with dispersion agree on the sign, and span 0.52 eV, or 18% of r²SCAN+rVV10's value. RPBE, without dispersion, has the same sign as r²SCAN+rVV10.", "zero_point_term_to_add_eV": {"r²SCAN+rVV10": -0.02}}, {"quantity": "reaction energy before anything leaves", "definition": "The energy of the path's end less that of the surface before the step. The path's end may not be the adsorbed product's lowest form.", "eV": {"r²SCAN+rVV10": 0.07, "rev-vdW-DF2": 0.06, "RPBE": 0.01}, "agreement": "The slab's 2 methods with dispersion agree on the sign, and span 0.01 eV.", "zero_point_term_to_add_eV": {"r²SCAN+rVV10": -0.01}}, {"quantity": "desorption energy of what leaves", "definition": "The energy of the products apart less that of the path's end. It includes the surface's relaxation afterwards, and no barrier to it was searched for. The path's end may not be the adsorbed product's lowest form.", "eV": {"r²SCAN+rVV10": 2.85, "rev-vdW-DF2": 2.34, "RPBE": 1.49}, "agreement": "The slab's 2 methods with dispersion agree on the sign, and span 0.51 eV, or 18% of r²SCAN+rVV10's value. RPBE, without dispersion, has the same sign as r²SCAN+rVV10.", "zero_point_term_to_add_eV": {"r²SCAN+rVV10": -0.01}}, {"quantity": "reaction energy to the lowest adsorbed product found", "definition": "The energy of the lowest adsorbed product of a separate search, to which no path was calculated, less that of the surface before the step. In it the adatom is on 3 terrace atoms, and has Br at 2.34 Å (on 1 terrace atom).", "eV": {"r²SCAN+rVV10": -0.07, "rev-vdW-DF2": -0.08, "RPBE": -0.17}, "agreement": "The slab's 2 methods with dispersion agree on the sign, and span 0.01 eV. RPBE, without dispersion, has the same sign as r²SCAN+rVV10."}, {"quantity": "desorption energy from the lowest adsorbed product found", "definition": "The energy of the products apart less that of this adsorbed product. No barrier to it was searched for.", "eV": {"r²SCAN+rVV10": 2.99, "rev-vdW-DF2": 2.48, "RPBE": 1.67}, "agreement": "The slab's 2 methods with dispersion agree on the sign, and span 0.51 eV, or 17% of r²SCAN+rVV10's value. RPBE, without dispersion, has the same sign as r²SCAN+rVV10."}], "rate_constants": {"about": "log₁₀ of rates in s⁻¹ over one saddle at one site, by harmonic transition-state theory. Each takes its method's energies, and r²SCAN+rVV10's quantum vibrations of the atoms that the zero-point terms cover, with those under 50 cm⁻¹ raised to that. The spread is that of the methods with dispersion. It isn't the whole error, since tunnelling, other paths, anharmonic motion and the other atoms' entropy are left out. None is given where a barrier is too low for the theory, or from a molecule that the method binds by under 3kT. They haven't been checked against measurements, and aren't rates of growth or etching.", "tables": [{"of": "From the surface before the step over the saddle. The products lie above this saddle, so the whole step can be far slower.", "rates": [{"celsius": 25, "log10_per_second": {"r²SCAN+rVV10": 10.5, "rev-vdW-DF2": 10.7, "RPBE": 10.8}, "spread_in_decades": 0.2}, {"celsius": 250, "log10_per_second": {"r²SCAN+rVV10": 11.3, "rev-vdW-DF2": 11.4, "RPBE": 11.5}, "spread_in_decades": 0.1}, {"celsius": 600, "log10_per_second": {"r²SCAN+rVV10": 11.7, "rev-vdW-DF2": 11.8, "RPBE": 11.8}, "spread_in_decades": 0.1}]}, {"of": "Backwards from the path's end over the saddle.", "rates": [{"celsius": 25, "log10_per_second": {"r²SCAN+rVV10": 11.4, "rev-vdW-DF2": 11.3, "RPBE": 10.7}, "spread_in_decades": 0.1}, {"celsius": 250, "log10_per_second": {"r²SCAN+rVV10": 11.7, "rev-vdW-DF2": 11.7, "RPBE": 11.3}, "spread_in_decades": 0.0}, {"celsius": 600, "log10_per_second": {"r²SCAN+rVV10": 11.9, "rev-vdW-DF2": 11.8, "RPBE": 11.6}, "spread_in_decades": 0.1}]}]}, "states": {"about": "All of these are r²SCAN+rVV10's, unless a key names another method. An atom's number is its place in the cell, and a bonded neighbour is any atom within about 1.3 times the sum of the covalent radii, which at a saddle can be a mere contact. Energies count from the surface before the step, with any arriving gas far away. An imaginary wavenumber is from DFT's curvature along a direction that the optimiser's model gave, so its size is a lower limit. Where a molecule has no bound empty level, its LUMO is a state of its box. A d band's centre is taken from 10 eV below the Fermi level to 5 eV above. The dipole is the whole cell's, and is positive where its positive end is on top.", "in_order": [{"state": "the surface before the step", "is": "a minimum", "energy_eV": 0.0, "lengths_Å": {"Cu65–Br66": 4.42, "Cu54–Br66": 2.49, "Cu58–Br66": 2.49}, "bonded_neighbours_Å": {"Cu54": "9 Cu at 2.48 to 2.61, Br66 2.49", "Cu58": "9 Cu at 2.48 to 2.61, Br66 2.49", "Cu65": "Cu56 2.35, Cu51 2.35, Cu52 2.35", "Br66": "Cu54 2.49, Cu58 2.49, Cu53 2.52"}, "bader_charges_e": {"Cu54": 0.1, "Cu58": 0.1, "Cu65": 0.05, "Br66": -0.47}, "work_function_eV": 4.59, "d_band_centres_from_the_fermi_level_eV": {"Cu54": -2.78, "Cu58": -2.78, "Cu65": -2.04}, "dipole_e_Å": 0.18}, {"state": "the path's start", "is": "a minimum", "energy_eV": 0.0, "lengths_Å": {"Cu65–Br66": 4.41, "Cu54–Br66": 2.49, "Cu58–Br66": 2.5}}, {"state": "the saddle", "is": "a saddle", "energy_eV": 0.11, "lengths_Å": {"Cu65–Br66": 3.12, "Cu54–Br66": 2.52, "Cu58–Br66": 2.52}, "angles_deg": {"Cu54–Br66–Cu65": 100, "Cu58–Br66–Cu65": 100}, "imaginary_wavenumber_per_cm": 29, "bonded_neighbours_Å": {"Cu54": "9 Cu at 2.49 to 2.59, Br66 2.52", "Cu58": "9 Cu at 2.49 to 2.59, Br66 2.52", "Cu65": "Cu56 2.35, Cu52 2.35, Cu53 2.38", "Br66": "Cu54 2.52, Cu58 2.52, Cu53 2.65"}, "bader_charges_e": {"Cu54": 0.1, "Cu58": 0.1, "Cu65": 0.11, "Br66": -0.48}, "work_function_eV": 4.61, "dipole_e_Å": 0.17, "other_bonds_since_the_reactants": "Cu53–Cu65 formed, and Cu51–Cu65 parted"}, {"state": "the path's end", "is": "a minimum", "energy_eV": 0.07, "lengths_Å": {"Cu65–Br66": 2.48, "Cu54–Br66": 2.72, "Cu58–Br66": 2.74}, "bonded_neighbours_Å": {"Cu54": "9 Cu at 2.50 to 2.57, Br66 2.72", "Cu58": "9 Cu at 2.50 to 2.57, Br66 2.74", "Cu65": "Cu53 2.30, Cu56 2.43, Cu52 2.43, Br66 2.48", "Br66": "Cu65 2.48, Cu54 2.72, Cu53 2.73, Cu58 2.74"}, "bader_charges_e": {"Cu54": 0.08, "Cu58": 0.07, "Cu65": 0.2, "Br66": -0.48}, "work_function_eV": 4.74, "dipole_e_Å": 0.1, "other_bonds_since_the_reactants": "Cu53–Cu65 formed, and Cu51–Cu65 parted"}, {"state": "the surface after the step", "is": "a minimum", "bonded_neighbours_Å": {"Cu54": "9 Cu at 2.50 to 2.52", "Cu58": "9 Cu at 2.50 to 2.52"}, "bader_charges_e": {"Cu54": -0.03, "Cu58": -0.03}, "work_function_eV": 4.93, "dipole_e_Å": 0.0}, {"state": "the leaving gas", "is": "a molecule of CuBr", "lengths_Å": {"Cu65–Br66": 2.15}, "bonded_neighbours_Å": {"Cu65": "Br66 2.15", "Br66": "Cu65 2.15"}, "bader_charges_e": {"Cu65": 0.46, "Br66": -0.46}, "homo_lumo_gap_eV": {"r²SCAN+rVV10": 2.41}}]}, "structures": {"about": "Positions in Å of the reacting groups and the atoms that hold them, with the vacuum along +z. The minima and saddles are r²SCAN+rVV10's. The slab is periodic in its plane, so two bonded atoms may be printed a cell apart.", "the path's start": "Cu51 2.51 1.43 12.13; Cu52 1.22 3.64 12.12; Cu53 2.51 5.76 12.21; Cu54 1.21 8.02 12.18; Cu56 3.80 3.64 12.12; Cu58 3.81 8.02 12.19; Cu65 2.51 2.92 13.94; Br66 2.50 7.32 14.20", "the saddle": "Cu51 2.51 1.47 12.17; Cu52 1.22 3.62 12.13; Cu53 2.51 5.80 12.14; Cu54 1.21 8.02 12.19; Cu56 3.80 3.62 12.12; Cu58 3.81 8.02 12.19; Cu65 2.52 4.29 13.98; Br66 2.50 7.40 14.26", "the path's end": "Cu51 2.51 1.46 12.16; Cu52 1.26 3.62 12.17; Cu53 2.51 5.85 12.00; Cu54 1.23 8.02 12.20; Cu56 3.77 3.62 12.17; Cu58 3.79 8.02 12.20; Cu65 2.52 4.67 13.97; Br66 2.49 7.10 14.43"}, "run_times": ["search for an adatom's site with the learned potential PET-MAD and D3(BJ), 2 runs (66 atoms): 132 to 394 s each on 16 vCPUs (AMD EPYC, Intel Xeon).", "r²SCAN+rVV10 relaxation, with the learned potential PET-MAD choosing the steps, 8 runs (64 to 66 atoms): 65 to 163 s each on 16 vCPUs (AMD EPYC).", "r²SCAN+rVV10 single point, with a search for lower electronic states, 11 runs (64 to 66 atoms): 430 to 1,005 s each on 16 vCPUs (AMD EPYC, Intel Xeon).", "r²SCAN+rVV10 relaxations of a molecule in the DFT code, from several shapes and spins (2 atoms): 324 s on 8 vCPUs (AMD EPYC).", "search for the step's paths with the learned potential PET-MAD and D3(BJ) (66 atoms): 507 s on 16 vCPUs (AMD EPYC).", "starts for a second search with the learned potential PET-MAD and D3(BJ) (66 atoms): 241 s on 8 vCPUs (AMD EPYC).", "searches for saddles and their ends with a learned potential, and not DFT, 6 runs (66 atoms): 9 to 31 s each on one shared H100.", "single points on a second search's paths with the learned potential PET-MAD and D3(BJ) (66 atoms): 27 s on 4 vCPUs (AMD EPYC).", "r²SCAN+rVV10 search for saddles and their ends in the DFT code, with the learned potential PET-MAD choosing the steps (66 atoms): 635 s on 16 vCPUs (AMD EPYC).", "r²SCAN+rVV10 relaxation of a molecule in the DFT code, with the learned potential PET-MAD choosing the steps, 2 runs (2 atoms): 25 to 27 s each on 8 vCPUs (Intel Xeon).", "r²SCAN+rVV10 single point of a molecule in the DFT code, with a search for lower electronic states, 2 runs (2 atoms): 47 to 48 s each on 8 vCPUs (Intel Xeon).", "rev-vdW-DF2 single point of a molecule in the DFT code, with a search for lower electronic states (2 atoms): 17 s on 8 vCPUs (Intel Xeon).", "RPBE single point of a molecule in the DFT code, with a search for lower electronic states (2 atoms): 10 s on 8 vCPUs (Intel Xeon).", "rev-vdW-DF2 single point, with a search for lower electronic states, 2 runs (66 atoms): 202 to 301 s each on 16 vCPUs (AMD EPYC, Intel Xeon).", "RPBE single point, with a search for lower electronic states, 2 runs (66 atoms): 271 to 321 s each on 16 vCPUs (AMD EPYC, Intel Xeon).", "rev-vdW-DF2 single points on 3 structures in the DFT code, with a search for lower electronic states (66 atoms): 1,048 s on 16 vCPUs (AMD EPYC).", "RPBE single points on 3 structures in the DFT code, with a search for lower electronic states (66 atoms): 857 s on 16 vCPUs (AMD EPYC).", "r²SCAN+rVV10 force constants by finite differences in the DFT code, 4 runs (64 to 66 atoms): 849 to 1,497 s each on 16 vCPUs (AMD EPYC, Intel Xeon).", "r²SCAN+rVV10 force constants by finite differences in the DFT code (2 atoms): 40 s on 8 vCPUs (Intel Xeon).", "relaxations with a learned potential, and not DFT (66 atoms): 1 s on one shared H100.", "r²SCAN+rVV10 rough relaxation of a proposed saddle across its mode in the DFT code, with the learned potential PET-MAD choosing the steps, 2 runs (66 atoms): 74 to 82 s each on 16 vCPUs (AMD EPYC)."]}